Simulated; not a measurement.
{"formula": "CuScO2", "space_group": "R-3m", "property": "point defect", "of": {"defect": "Co on Sc's site"}, "method": {"name": "DD-RSH-CAM supercell at one k-point, with the atoms held where r²SCAN left them after a search in PBEsol, and corrected for its size", "program": "VASP 6.6.1, with our DFT code for the band gap and the permittivities, and pydefect 0.10.1 for the correction", "known_error": "Only four levels of V to Ni in semiconductors were checked, which were 0.5 eV from measured ones on average and up to 1.2."}, "notes": ["Charges from +2 to −2 were calculated, in a supercell of 60 atoms whose images lie 9.6 Å apart. There, at one mean-value k-point, away from Γ, VASP relaxed 22 defect structures with PBEsol, and then, with r²SCAN, the best at each charge that the defect held. A relaxation stops, often at its first step in the second functional, once it is predicted to gain under 4 meV more in the first or 8 meV in the second, and that gain is counted. One that runs out of steps may have up to 50 meV left. The size correction (after Kumagai and Oba) uses a static permittivity of 8.0 to 14.8 by axis.", "An electron that might trap itself beside it wasn't sought. Only the nearest neighbours are listed, so longer bonds may be left out.", "The remaining notes are on the crystal's structure and ground state.", "r²SCAN binds monovalent Cu in oxides too weakly against divalent Cu and the metal, by about 0.1 eV for each Cu atom in our test against measurement. So it makes Cu₂O unstable against CuO and Cu, though the real one is stable.", "r²SCAN puts Cu's and Ag's filled d levels too high, so such a compound's gap is typically 0.8 to 1.5 eV too narrow, and can close."], "structure": {"cell": {"a": 3.216, "c": 17.031}, "sites": [["Cu", "3a", 0, 0, 0], ["Sc", "3b", 0, 0, 0.5], ["O", "6c", 0, 0, 0.107]], "relaxed_in": "r²SCAN", "starting_structure": "a measured one from the Crystallography Open Database"}, "values": {"host_band_gap_eV": 4.61, "stable_charges": null, "transition_levels": [{"charges": "+1/-1", "above_valence_band_eV": null, "below_conduction_band_eV": null}]}, "ground_state": {"method": "r²SCAN", "program": "our DFT code", "energy_above_hull_meV_per_atom": 12, "magnetic_order": "none"}, "notes_on_the_results": {"notes": ["VASP then ran DD-RSH-CAM on four of the defect's structures and on the perfect cell, with the atoms held. Those are the states that were stable in r²SCAN or might become so, and the hybrid hasn't tested any other charge. The valence-band top is the perfect cell's highest level, moved by r²SCAN's step from its k-point to the true top, and the gap of 4.6 eV is DD-RSH-CAM's by our DFT code. DD-RSH-CAM's share of exact exchange falls from 100% at short range to 18% at long range, which is the inverse of the crystal's electronic permittivity, and is half way between at 0.3 Å. In our tests DD-RSH-CAM gives Cu₂O its measured gap, but makes those of CuCl, CuBr and CuI 0.5 to 0.8 eV too wide.", "As the Fermi level rises through the gap, the defect's charge seems to go from +1 to −1. (+1/−1) isn't settled: at a charge of 0, a further hole may well be held like the one before it, but this method can't show by how much. Whatever that state's energy, the charges +1 and −1 cross 1.07 eV above the valence-band top and 3.53 eV below the conduction-band bottom, so the acceptor level is at least that deep. The charge of +1 may not be stable at all, since the state at a charge of 0 may lie lower.", "Counting from the valence-band top, the study from r²SCAN's energies, in HSE06's gap of 3.6 eV, has (0/−1) at 1.19 eV; (−1/−2) at 3.28 eV. That puts (0/−1) 2.41 eV and (−1/−2) 0.32 eV below HSE06's conduction-band bottom.", "At a charge of −1, with three unpaired electrons and 94% of the atoms' spin on one Co, it has 6 O at 2.13 Å, where Sc had 6 O at 2.12 Å. At a charge of +1, with three unpaired electrons and 52% of the atoms' spin on one Co, it has 6 O at 1.96 to 2.16 Å, where Sc had 6 O at 2.12 Å.", "Where Co has a partly filled d or f shell, its levels are less sure, since its structures and spins are r²SCAN's, and a hybrid too can misplace such a shell. At a charge of +1 the host's own atoms have taken moments in the hybrid, which the runs without spin lack. That can make it far too stable, so these levels and energies can't be trusted.", "These further numbers aren't settled. By DD-RSH-CAM's own states, at +1, 0, −1 and −2, (0/−1) lies 0.49 eV inside the valence band."]}, "run_times": {"this_property": ["Our DFT code, r²SCAN DFPT permittivity and Born charges with their ground state (4 atoms, 338 k-points, further k-points of its own for the field's response): 11 s on 4 vCPUs (AMD EPYC).", "Our DFT code, RPA@r²SCAN dielectric matrix at one q-point with its ground state (4 atoms, 16 k-points, 456 empty bands, 150 eV screening cutoff): 5 s on 4 vCPUs (AMD EPYC).", "Our DFT code, DD-RSH-CAM single point (4 atoms, 196 k-points): 12 s on 16 vCPUs (AMD EPYC).", "Our DFT code, DD-RSH-CAM's screened stand-in single point with band energies, 2 runs (4 atoms, 196 k-points): 19 s (bands at 1 k-point) and 20 s (bands at 3 k-points) on 16 vCPUs (AMD EPYC).", "Our DFT code, r²SCAN single point (4 atoms, 196 k-points): 3 s on 4 vCPUs (AMD EPYC).", "Our DFT code, HSE06 single point with band energies, 2 runs (4 atoms, 196 k-points): 7 s (bands at 1 k-point) and 23 s (bands at 3 k-points) on 16 vCPUs (AMD EPYC).", "Our DFT code, r²SCAN single point with band energies (4 atoms, 432 k-points, bands at 4 k-points): 3 s on 4 vCPUs (AMD EPYC).", "Our DFT code, r²SCAN DFPT Γ-point phonons, permittivity and Born charges with their ground state (4 atoms, 338 k-points, further k-points of its own for the field's response): 13 s on 4 vCPUs (AMD EPYC).", "pydefect, finite-size charge corrections, 32 runs: 2 to 4 s each on 4 vCPUs, summing to 74 s.", "Its runs, timed or not, include those on the perfect crystal, and the semilocal search for the defect's structures."]}}